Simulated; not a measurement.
{"formula": "La2Mg3Pd2", "space_group": "C2/m", "property": "orbital make-up of the electronic states", "method": {"name": "r²SCAN, with Löwdin's projections of the states", "program": "our DFT code", "known_error": "In our tests on 61 crystals, our DFT code and VASP agreed within 0.05 eV on a centre and 1 point on a share nine times in ten, but another choice of orbitals often changes a share by 10 to 60% of itself, and typically moves a centre by 0.1 eV, or by 0.3 for an early metal's d and 0.7 for a metal's p."}, "notes": ["Our DFT code projects the states on free atoms' orbitals, made orthogonal by Löwdin's method, and our own script averages over energy, so counts and shares are approximate.", "A shell's centre is the mean energy of the middle 80% of its filled states, over all its element's atoms, and its marks are the means around their 10% and 90% points. Its count includes its share of the bonds, so a formally empty shell has one too.", "Energies are from the Fermi level, and states are counted down to −12 eV, or −17 for La 5d. A shell may have gaps between its marks, so its centre is a mean and needn't be a level. Weight in a distant band can pull a mark far out, and the centre too.", "Densities of states are of both spins, and are converged to about 5%, except beside narrow peaks and in dips. Those at the Fermi level are averaged over about 0.1 eV, so beside a steep edge they take in its tail.", "The rest of the states lies in shells that aren't named, such as most elements' outer s, or in no orbital, as between the atoms. Most metals' empty p shells aren't projected on, so their neighbours' counts and shares take in part of that weight.", "The d shell of La is wide enough to take in part of the neighbours' states, so its weight in the filled states and at the Fermi level can be too high.", "The f shell of La is empty in the free atom, so its count is mixed in from other states, and its weight in the filled states and at the Fermi level depends much on the projection."], "values": {"filled_shells": {"La 5d": {"electrons_per_atom": 2.5, "centre_eV": -1.76, "lower_mark_eV": -4.0, "upper_mark_eV": -0.2}, "La 4f": {"electrons_per_atom": 0.1, "centre_eV": -1.68, "lower_mark_eV": -3.6, "upper_mark_eV": -0.2}, "Pd 4d": {"electrons_per_atom": 9.4, "centre_eV": -3.3, "lower_mark_eV": -3.9, "upper_mark_eV": -2.6}}, "states_at_the_fermi_level_per_eV_per_atom": 0.6, "mean_states_per_eV_per_atom_in_ranges_from_the_fermi_level": {"−1.5 to 0 eV": 0.54, "−0.3 to 0 eV": 0.58, "0 to 0.3 eV": 0.61, "0 to 1.5 eV": 0.81}, "shares_at_the_fermi_level_percent": {"La 5d": 56, "Pd 4d": 6, "La 4f": 5, "the rest": 33}, "states_at_the_fermi_level_per_eV_per_atom_of_its_element": {"La 5d": 1.17, "La 4f": 0.1, "Pd 4d": 0.13}}, "structure": {"cell": {"a": 10.559, "b": 4.372, "c": 7.905, "beta": 113.47}, "sites": [["La", "4i", 0.3585, 0, 0.2208], ["Mg", "2a", 0, 0, 0], ["Mg", "4i", 0.1371, 0, 0.4377], ["Pd", "4i", 0.3581, 0, 0.7914]], "relaxed_in": "r²SCAN", "starting_structure": "a calculated one from the Alexandria database"}, "ground_state": {"method": "r²SCAN", "program": "our DFT code", "energy_above_hull_meV_per_atom": 29, "magnetic_order": "none"}, "notes_on_the_results": {"notes": ["Within 1.5 eV of the Fermi level the density of states, per eV and atom and averaged over about 0.1 eV, is highest (1.19) at the upper end of that range. Within 1.5 eV of the Fermi level it is lowest (0.47) at −0.65 eV."]}, "run_times": {"this_property": ["Our DFT code, r²SCAN single point with density of states (7 atoms, 9×9×9 k-mesh, 17×17×17 k-mesh for the density of states): 55 s on 16 vCPUs (AMD EPYC)."]}}